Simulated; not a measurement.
{"series": "A radical breaks one of a surface atom's bonds (the etchant: H; the surface: Ge(100)-(2×1), with one X on each dimer atom; the site: 1; the bond: to *Ge (a back bond); the atom's end groups: X; the atom's bonds to the solid: 3; the atom that the radical attacks: the reacting one)", "what_changes": "the halogen X", "about": "These values are gathered from the members' own records, and the series may have further members that aren't given here. A pair of members is compared in the methods that have both. The methods disagree on it if two put it in opposite orders, each by more than any stated margin, and it's otherwise too close to tell if one is within that margin. Signs are counted likewise. A percentage is null where the mean size is within the margin. Agreement between methods doesn't show that they're right.", "quantities": [{"quantity": "the reaction energy, in eV", "methods_and_checks": [{"for": ["Cl"], "about": "Plane-wave PAW DFT on slabs in the DFT code, with no zero-point terms. A learned potential proposed the structures, r²SCAN+rVV10 converged them, and any other method is a single point on those. For five abstractions of H from silanes and germane by H or Br atoms in the gas, whose measured activation energies are 0.03 to 0.22 eV, r²SCAN+rVV10 and HSE06-D3(BJ) gave no barrier, and CCSD(T) on r²SCAN+rVV10's paths was 67% too low, so all missed our mark. The highest step of one atom's removal didn't predict the measured activation energies of eight whole etches of Si and SiO₂, and missed our mark. Three of those, all by halogens or their atoms, had a stage for which no path to a stable product was found, and the other five were off by 0.8 eV on average (about 80%). RPBE has no dispersion term, so can put a state that dispersion binds, as it does a large adsorbed molecule, far too high. The methods' agreement is therefore also counted without it. A value “on a cluster” is a hybrid's on the slab, corrected to the named method on a cluster that is cut from it, and so isn't independent of that hybrid's."}, {"for": ["I"], "about": "Plane-wave PAW DFT on slabs in the DFT code, with no zero-point terms. A learned potential proposed the structures, r²SCAN+rVV10 converged them, and any other method is a single point on those. For five abstractions of H from silanes and germane by H or Br atoms in the gas, whose measured activation energies are 0.03 to 0.22 eV, r²SCAN+rVV10 and HSE06-D3(BJ) gave no barrier, and CCSD(T) on r²SCAN+rVV10's paths was 67% too low, so all missed our mark. The highest step of one atom's removal didn't predict the measured activation energies of eight whole etches of Si and SiO₂, and missed our mark. Three of those, all by halogens or their atoms, had a stage for which no path to a stable product was found, and the other five were off by 0.8 eV on average (about 80%). RPBE has no dispersion term, so can put a state that dispersion binds, as it does a large adsorbed molecule, far too high. The methods' agreement is therefore also counted without it."}], "members": [{"member": "Cl", "note": "Its own record lists a doubt. A search for the etchant's first reaction there has a record of its own.", "r²SCAN+rVV10": -1.02, "HSE06-D3(BJ)": -0.9, "RPBE": -0.8, "ωB97M-V on a cluster": -1.01}, {"member": "I", "note": "Its own record lists a doubt. It ends as Ge49–H81–Ge41, with the radical bridging the two atoms whose bond has parted.", "r²SCAN+rVV10": -1.12, "HSE06-D3(BJ)": -0.91, "rev-vdW-DF2": -1.39, "RPBE": -1.11}]}]}